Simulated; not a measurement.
{"formula": "Mg2Ni3Cu", "space_group": "R-3m", "property": "electric field gradients and quadrupole couplings", "method": {"name": "r²SCAN", "program": "our DFT code", "known_error": "In our tests on 74 crystals, 83 quadrupole couplings of various elements lay typically 10% from the measured ones, and within 25% four times in five, though small ones can be far off."}, "notes": ["The gradients are for atoms at rest. Vzz is the tensor's principal value of largest size. A coupling is the size of eQVzz/h, for the isotope's tabulated quadrupole moment Q (Stone, IAEA, INDC(NDS)-0833, 2021).", "The gradient at Ni is less sure than the known error says. In our repeats of gradients over 0.3 × 10²¹ V/m² that passed our other checks, our DFT code's and VASP's sizes differed by over a quarter at 17 of 48 sites of Ni and 12 of 44 of Ir, against 4% of all others."], "caution": "Some of these results are doubtful; see the notes after them.", "values": {"sites": {"Mg": {"Vzz_1e21_V_per_m2": -0.21, "asymmetry": 0.0, "isotope": "25Mg", "quadrupole_coupling_size_MHz": 0.994, "highest_NQR_line_MHz": 0.298}, "Ni": {"Vzz_1e21_V_per_m2": -3.65, "asymmetry": 0.8, "isotope": "61Ni", "quadrupole_coupling_size_MHz": 14.3, "highest_NQR_line_MHz": 7.87}, "Cu": {"Vzz_1e21_V_per_m2": -6.19, "asymmetry": 0.0, "Vzz_axis": "along c", "isotope": "63Cu", "quadrupole_coupling_size_MHz": 32.9, "highest_NQR_line_MHz": 16.5}}}, "structure": {"cell": {"a": 4.803, "c": 11.794}, "sites": [["Mg", "6c", 0, 0, 0.3763], ["Ni", "9d", 0.5, 0, 0.5], ["Cu", "3a", 0, 0, 0]], "relaxed_in": "r²SCAN", "starting_structure": "a calculated one from the Alexandria database"}, "ground_state": {"method": "r²SCAN", "program": "our DFT code", "energy_above_hull_meV_per_atom": 19, "magnetic_order": "none"}, "notes_on_the_results": {"notes": ["By Löwdin's projections, Cu's d orbitals hold 9.78 electrons, and dxy + dx²−y² − (dxz + dyz)/2 − dz² is +0.04, with z along the axis of Vzz. These counts move charge from anions to cations, so they compare only between sites with like neighbours, and to about 0.03 electron. A positive imbalance makes Vzz more positive, but uneven p orbitals, which aren't counted, often outweigh it.", "At Mg and Ni, a coarser mesh of k-points may change the gradient by up to a quarter, or by 0.04 × 10²¹ V/m² where it is small."]}, "run_times": {"this_property": ["Our DFT code, r²SCAN single point with electric field gradients (6 atoms, 17×17×17 k-mesh): 17 s on 16 vCPUs (AMD EPYC).", "Our DFT code, r²SCAN single point with electric field gradients (6 atoms, 13×13×13 k-mesh): 27 s on 4 vCPUs (AMD EPYC).", "Our DFT code, r²SCAN single point (6 atoms, 10×10×10 k-mesh): 18 s on 4 vCPUs (AMD EPYC).", "Together these used 7.5 vCPU-minutes."]}}